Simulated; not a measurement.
{"formula": "Ni5Cu3Zn3", "space_group": "P1", "property": "relaxed structure and formation energy", "method": {"name": "r²SCAN", "program": "dft", "known_error": "On alloys and other crystals with few anions or none in our tests, it missed measured formation enthalpies by 0.05 eV per atom and volumes by 1.5% on average. Its competing phases and elements may have used any of our builds. Put on one zero, their energies agreed within 0.13 meV per atom in nine of ten, but about one magnetic run in fifty ended in another state."}, "notes": ["A learned potential took the relaxation's first steps, and DFT finished it. No distortion of lower symmetry was looked for, except any that an order of spins or orbitals brings, so the crystal may be unstable against one.", "The hull is built from a list of measured and predicted phases of these elements, in the same method. Most of those were relaxed by a learned potential and then loosely by DFT, which in a few left the potential's cell as it was.", "In our tests the cohesive energies of 22 transition metals missed by 0.4 eV per atom on average, and a compound carries its elements' errors in proportion.", "The states at the Fermi level are averaged over about 0.1 eV.", "A label such as Ni1 counts that element's sites, in the structure's order.", "The formation energy is relative to ferromagnetic fcc Ni, fcc Cu and hcp Zn.", "Our list of phases has no other structure of this formula, so none was compared."], "values": {"formation_energy_eV_per_atom": -0.08, "energy_above_hull_meV_per_atom": 58, "cohesive_energy_eV_per_atom": 3.66, "band_gap_eV": 0.0, "states_at_fermi_level_per_eV_per_atom": 0.56, "unenhanced_sommerfeld_coefficient_mJ_per_K2_per_mol_of_atoms": 1.32, "density_g_per_cm3": 9.05, "volume_Å3_per_atom": 11.35, "magnetic_order": "none", "dimensions_of_bonding": 3, "is_polar": true, "nearest_neighbours_Å": {"Cu–Zn": 2.47, "Ni–Ni": 2.47, "Ni–Zn": 2.47, "Ni–Cu": 2.49}, "neighbours": {"Ni1": "4 Ni at 2.47 to 2.57 Å, 3 Zn (2 at 2.48 and 1 at 2.50 Å) and 5 Cu (2 at 2.49 and 3 at 2.54 Å) [cuboctahedron]", "Ni2": "5 Ni at 2.47 to 2.55 Å, 3 Zn (1 at 2.49, 1 at 2.53 and 1 at 2.54 Å) and 4 Cu (2 at 2.49, 1 at 2.52 and 1 at 2.54 Å) [cuboctahedron]", "Ni3, Ni4 and Ni5": "5 Ni at 2.47 to 2.57 Å, 4 Zn at 2.47 to 2.53 Å and 3 Cu at 2.50 to 2.56 Å [cuboctahedron]", "Cu1": "5 Ni at 2.49 to 2.54 Å, 2 Cu at 2.51 and 2.54 Å and 5 Zn (3 at 2.56, 1 at 2.57 and 1 at 2.58 Å) [cuboctahedron]", "Cu2": "4 Zn (2 at 2.47 and 2 at 2.48 Å), 6 Ni at 2.52 to 2.56 Å and 2 Cu at 2.54 and 2.57 Å [cuboctahedron]", "Cu3": "7 Ni (3 at 2.49, 3 at 2.50 and 1 at 2.54 Å), 3 Zn (1 at 2.51, 1 at 2.53 and 1 at 2.58 Å) and 2 Cu at 2.51 and 2.57 Å [cuboctahedron]", "Zn1": "3 Cu (1 at 2.48, 1 at 2.51 and 1 at 2.56 Å), 7 Ni at 2.48 to 2.54 Å and 2 Zn at 2.63 and 2.64 Å [cuboctahedron]", "Zn2": "6 Ni at 2.47 to 2.50 Å, 4 Cu (1 at 2.48, 2 at 2.56 and 1 at 2.58 Å) and 2 Zn at 2.63 and 2.72 Å [cuboctahedron]", "Zn3": "5 Cu at 2.47 to 2.58 Å, 5 Ni (2 at 2.48, 1 at 2.51 and 2 at 2.53 Å) and 2 Zn at 2.64 and 2.72 Å [cuboctahedron]"}, "lowest_mixture_of_other_formulas": [{"formula": "NiZn", "space_group": "P4/mmm", "share_of_atoms": 0.545, "formation_energy_eV_per_atom": -0.254, "structure_is_from": "the Materials Project"}, {"formula": "Cu", "share_of_atoms": 0.273}, {"formula": "Ni", "share_of_atoms": 0.182}], "energy_above_that_mixture_meV_per_atom": 58}, "structure": {"cell": {"a": 4.355, "b": 5.64, "c": 5.656, "alpha": 107.78, "beta": 104.81, "gamma": 97.03}, "sites": [["Ni", "1a", 0, 0, 0], ["Ni", "1a", 0.0947, 0.8179, 0.3529], ["Ni", "1a", 0.2729, 0.46, 0.0843], ["Ni", "1a", 0.6353, 0.7253, 0.5363], ["Ni", "1a", 0.7301, 0.5527, 0.8989], ["Cu", "1a", 0.3618, 0.2735, 0.4447], ["Cu", "1a", 0.4532, 0.093, 0.8113], ["Cu", "1a", 0.552, 0.9087, 0.1805], ["Zn", "1a", 0.1873, 0.6477, 0.727], ["Zn", "1a", 0.8131, 0.3713, 0.2511], ["Zn", "1a", 0.9092, 0.1733, 0.6402]], "relaxed_in": "r²SCAN", "before_relaxation": {"source": "a calculated one from the Alexandria database", "space_group": "P1", "cell": {"a": 4.414, "b": 5.721, "c": 5.748, "alpha": 107.81, "beta": 104.97, "gamma": 97.03}, "sites": [["Ni", "1a", 0, 0, 0], ["Ni", "1a", 0.0948, 0.8185, 0.3524], ["Ni", "1a", 0.2725, 0.4597, 0.0841], ["Ni", "1a", 0.6344, 0.7249, 0.5359], ["Ni", "1a", 0.7296, 0.5525, 0.8978], ["Cu", "1a", 0.3622, 0.2733, 0.444], ["Cu", "1a", 0.4533, 0.093, 0.8107], ["Cu", "1a", 0.5518, 0.908, 0.1803], ["Zn", "1a", 0.1868, 0.6476, 0.7267], ["Zn", "1a", 0.813, 0.3717, 0.2503], ["Zn", "1a", 0.9092, 0.1727, 0.6402]]}}, "notes_on_the_results": {"notes": ["No lower state came from starting with parallel or opposed spins."]}, "run_times": {"relaxation_and_ground_state": ["The learned potential PET-OMat, first guess at the structure, which DFT may not use (11 atoms): 15 s on 4 vCPUs (AMD EPYC).", "r²SCAN single point (11 atoms, 80 k-points, spin-polarised): 41 s on 4 vCPUs (AMD EPYC).", "r²SCAN single point, 13 runs (11 atoms): from 10 s (288 k-points, light settings) to 85 s (288 k-points, spin-polarised, light settings) on 16 vCPUs, summing to 7.4 min.", "r²SCAN relaxation (11 atoms, 360 k-points, 5 steps): 26 s on 16 vCPUs (AMD EPYC).", "r²SCAN single point with band energies (11 atoms, 378 k-points, bands at 934 k-points): 55 s on 16 vCPUs (AMD EPYC).", "Together these used 2.4 vCPU-hours."]}}